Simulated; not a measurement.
{"formula": "BiSc2NbO8", "space_group": "Cmmm", "property": "relaxed structure and formation energy", "method": {"name": "r²SCAN", "program": "dft", "known_error": "On oxides and halides in our tests, it missed measured formation enthalpies by 0.07 eV per atom and volumes by 1% on average. Its competing phases and elements may have used any of our builds. Put on one zero, their energies agreed within 0.13 meV per atom in nine of ten, but about one magnetic run in fifty ended in another state."}, "notes": ["A learned potential took the relaxation's first steps, and DFT finished it. No distortion of lower symmetry was looked for, except any that an order of spins or orbitals brings, so the crystal may be unstable against one.", "The values with spin–orbit coupling rest on a further run, with no atom moved. All the others leave it out. In our tests on four compounds of Pb, formation energies lay 0.12 eV per atom below measured enthalpies on average without the coupling, and 0.03 below with it.", "The hull is built from a list of measured and predicted phases of these elements, in the same method. Most of those were relaxed by a learned potential and then loosely by DFT, which in a few left the potential's cell as it was.", "In our tests the cohesive energies of 22 transition metals missed by 0.4 eV per atom on average, and a compound carries its elements' errors in proportion.", "Without spin–orbit coupling, which lowers free atoms of Tl, Pb, Bi and Po, the cohesive energy is too high.", "A label such as O1 counts that element's sites, in the structure's order.", "The formation energy is relative to rhombohedral Bi, hcp Sc (ferromagnetic in r²SCAN, unlike the real metal; the moments lower that metal by about 40 meV per Sc atom), bcc Nb and O₂ molecules.", "Our list of phases has no other structure of this formula, so none was compared."], "values": {"formation_energy_eV_per_atom": -2.696, "energy_above_hull_meV_per_atom": 66, "cohesive_energy_eV_per_atom": 5.99, "band_gap_eV": 0.88, "gap_is_direct": true, "least_direct_gap_eV": 0.88, "density_g_per_cm3": 5.82, "volume_Å3_per_atom": 12.37, "magnetic_order": "none", "formation_energy_with_spin_orbit_eV_per_atom": -2.657, "band_gap_with_spin_orbit_eV": 0.92, "least_direct_gap_with_spin_orbit_eV": 0.92, "dimensions_of_bonding": 3, "is_polar": false, "nearest_neighbours_Å": {"Nb–O": 1.97, "Bi–O": 2.04, "Sc–O": 2.08}, "neighbours": {"Bi": "6 O (2 at 2.04 and 4 at 2.15 Å) [BiO₆ octahedron, angles 76 to 104°]", "Sc": "6 O (2 at 2.08, 2 at 2.11 and 2 at 2.13 Å) [ScO₆ octahedron, angles 76 to 101°]", "Nb": "6 O (2 at 1.97 and 4 at 2.02 Å) [NbO₆ octahedron, angles 81 to 99°]", "O1": "1 Bi at 2.04 Å and 2 Sc at 2.11 Å", "O2": "1 Nb at 1.97 Å and 2 Sc at 2.08 Å", "O3": "1 Nb at 2.02 Å, 1 Sc at 2.13 Å and 1 Bi at 2.15 Å"}, "shortest_distances_of_other_pairs_Å": {"Sc–Sc": 3.13, "Bi–Nb": 3.23, "Sc–Nb": 3.68, "Bi–Sc": 3.73}, "lowest_mixture_of_other_formulas": [{"formula": "Bi6ScNb3O18", "space_group": "P1", "share_of_atoms": 0.389, "formation_energy_eV_per_atom": -2.18, "structure_is_by_analogy": true}, {"formula": "Sc2O3", "space_group": "Ia-3", "share_of_atoms": 0.278, "formation_energy_eV_per_atom": -3.857, "structure_is_from": "the Materials Project"}, {"formula": "ScNbO4", "space_group": "P2/c", "share_of_atoms": 0.25, "formation_energy_eV_per_atom": -3.36, "structure_is_from": "the Materials Project"}, {"formula": "O2", "space_group": "C2/m", "share_of_atoms": 0.083, "formation_energy_eV_per_atom": -0.028, "structure_is_from": "the Materials Project"}], "energy_above_that_mixture_meV_per_atom": 66}, "structure": {"cell": {"a": 6.667, "b": 6.891, "c": 6.461}, "sites": [["Bi", "2a", 0, 0, 0], ["Sc", "4l", 0, 0.5, 0.258], ["Nb", "2d", 0, 0, 0.5], ["O", "4g", 0.3053, 0, 0], ["O", "4h", 0.2949, 0, 0.5], ["O", "8n", 0, 0.1912, 0.2631]], "relaxed_in": "r²SCAN", "before_relaxation": {"source": "a calculated one from the Alexandria database", "space_group": "Cmmm", "cell": {"a": 6.756, "b": 6.992, "c": 6.537}, "sites": [["Bi", "2a", 0, 0, 0], ["Sc", "4l", 0, 0.5, 0.2588], ["Nb", "2d", 0, 0, 0.5], ["O", "4g", 0.3086, 0, 0], ["O", "4h", 0.2966, 0, 0.5], ["O", "8n", 0, 0.1922, 0.2644]]}}, "notes_on_the_results": {"notes": ["Through its 6 O, Bi shares edges with 2 Nb, and corners with 8 Sc. Through its 6 O, Sc shares edges with 2 Sc, and corners with 4 Bi and 4 Nb. Through its 6 O, Nb shares edges with 2 Bi, and corners with 8 Sc.", "No moments survive from a start with parallel spins.", "The band gap is direct, at Γ.", "Spin–orbit coupling changes the gap by at most a third, and on average narrows the direct gaps by under a third of the least one, so the bands are taken not to be inverted by it.", "At its size, the gap in r²SCAN is typically 20 to 40% too narrow, by our tests, and can be under half the real one."]}, "run_times": {"relaxation_and_ground_state": ["The learned potential PET-MAD, first guess at the structure, which DFT may not use (12 atoms): 13 s on 4 vCPUs (AMD EPYC).", "r²SCAN single point, 3 runs (12 atoms): from 8 s (96 k-points) to 15 s (256 k-points) on 4 vCPUs, summing to 34 s.", "r²SCAN relaxation (12 atoms, 144 k-points, 6 steps): 8 s on 16 vCPUs (AMD EPYC).", "r²SCAN single point with band energies (12 atoms, 150 k-points, bands at 144 k-points): 8 s on 16 vCPUs (AMD EPYC).", "r²SCAN single point with band energies (12 atoms, 150 k-points, bands at 11 k-points): 11 s on 4 vCPUs (AMD EPYC).", "r²SCAN+SOC single point with band energies, 2 runs (12 atoms, 96 k-points): 8 s (bands at 10 k-points) and 10 s (with a search for the band edges over many further k-points) on 16 vCPUs (AMD EPYC).", "Together these used 13 vCPU-minutes."]}}